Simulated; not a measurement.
{"property": "capture of carriers at a defect's level", "host": "α-quartz SiO₂", "formula": "SiO2", "space_group": "P3_221", "defect": "C on a site of Si next to an interstitial Na", "symbol": "C_Si–Na_i", "level": "(0/-1)", "series": ["Capture at the levels of C_Si–Na_i in α-quartz SiO₂", "Capture at the (0/-1) level of C_Si in α-quartz SiO₂, alone and with a neighbouring defect", "Capture at the (0/-1) level of Na_i in α-quartz SiO₂, alone and with a neighbouring defect"], "method": "Every value is calculated by DFT, and not measured, in our plane-wave PAW DFT code. Each is under its method's name: the screened hybrid HSE06; DD-r²SCAN, which is r²SCAN with a share of 1/ε∞ = 0.417 of unscreened exact exchange; the middle-range hybrid HISS; or plain r²SCAN, whose gap is too narrow. The cell has 144 sites, on r²SCAN's lattice, with one mean-value k-point and smooth cutoffs centred on 510 eV (HSE06 and HISS) and 540 eV (DD-r²SCAN and r²SCAN). Each charge's start came from a search of many sites, shapes and spins in r²SCAN and HSE06, on an earlier build. HSE06 relaxed those starts. To find two states that a downhill path joins, one charge's structure is then given the other charge and relaxed. Each method relaxed both states at those spins, and followed each along the line through the minima, with closed shells kept unpolarised. Lower electronic states were searched for at both minima's structures, and not at the other points. The points take a looser SCF tolerance than the default, which moved a test's energy by under 0.2 meV. Where the carrier leaves its orbital on the defect, the difference of the two curves is extended as a straight line. Levels have Kumagai and Oba's correction (Phys. Rev. B 89, 195205), and count from that method's own band edges. The ions beyond the cell are added, as a second vibration that a point charge displaces, to the relaxation energies, Huang–Rhys factors, light, barriers and cross-sections. Cross-sections follow Alkauskas, Yan and Van de Walle (Phys. Rev. B 90, 075202), on each method's anharmonic curves. All take HSE06's electron–phonon coupling with the bands within 26 meV of the edge, uncorrected for the cell's charge, and a point charge's Sommerfeld factor at HSE06's harmonic mean mass. That analysis is by our own code. There is no spin–orbit coupling, dispersion term, vibrational entropy or narrowing of the gap by vibrations.", "lab_check": {"result": "This kind missed most of the marks that were set before it was compared with measurements. Only its levels passed. The figures are HSE06's, mostly for Si, Ge and GaN, and no gate oxide or silicon nitride was checked.", "levels": "Passed in HSE06 and DD-r²SCAN, and missed in the other two. 55 of 57 were found, and missed by 0.13 eV on average (10% of the gap), and by up to 0.67. DD-r²SCAN's missed by 0.13, HISS's by 0.18 and r²SCAN's by 0.28. Differences within a host missed by 0.14 eV, which is 90% of their mean size, though those over 0.2 eV had the right sign in 93% of pairs. The only three in oxides (Ga₂O₃ and ZnO) were all about 0.4 eV too shallow (34 to 71% of their depth). HSE06's gaps of GaN and AlN are 8% too narrow, and the other hybrids' 5 to 16% too wide. Oxides' gaps may be further off.", "relaxation_energies": "Missed. 20 were too large by 0.17 eV on average (53% of the measured mean), as an offset and not a factor, and the other hybrids' were larger still. In GaN about 0.07 eV of that comes from how the measured ones are defined. Changes within a host were good to 28%, and those over 0.1 eV had the right sign in 96% of pairs. Ten phonon energies were 37% too low, largely as they leave out the ions beyond the cell.", "light": "Missed. All 16 energies were too low, by 0.45 eV on average (17%; DD-r²SCAN's missed by 12% and HISS's by 11%) and by up to 1.3 in ZnO, though changes over 0.2 eV within a host all had the right sign. Ten widths in GaN were within 11% on average, but their order was unreliable.", "cross_sections": "Missed badly. 30 of 44 got a value. The 16 that release under three times their relaxation energy were off by a median factor of 10, and by up to 10⁵. The other 14 were off by a median factor of about 6,000, and by up to 10¹⁰ or more, nearly all too low, as were all 7 at attractive centres.", "barriers": "Missed. The cross-sections' own had a value for only 11, which missed by 0.02 eV on average, or as much as their size. Of the 16 classical barriers on the curves, 8 were under 0.1 eV, and the rest were 0.12 to 2.3 eV. So a high barrier or a small cross-section here doesn't show that the real capture is slow."}, "known_error": "A random sample, of 69 levels of 25 defects, was repeated in HSE06 in a cell about twice as large, at one k-point. In gaps over 2 eV the levels moved by 0.3% of the gap on average, the relaxation energies by 1.5% of their mean and the barriers by 5% of theirs. In narrower gaps those were 1.3%, 7% and 27%, the last mostly in a few cases. Cross-sections typically moved under twofold, but at worst by over 10⁵ (in Ge). By the later, fuller set of those repeats, about one in nine distances between the minima, and one in seven Huang–Rhys factors, moved by 10% or more. Searching 26 crossings in all coordinates changed their barriers by about 20% of their mean, and lowered 5 by over 0.1 eV. In a small cell, VASP's HSE06 repeated 172 sums of the two relaxation energies to 0.3% of their mean in the wider gaps, and to 0.5% in the narrower. In one more it ended in another electronic state, and was 55% higher. A barrier that rests on an extended curve is rough. Searching 61 defects again, with three times the random moves, found a lower state at 7 of their 183 stable charges (4%).", "definitions": "Q is the mass-weighted distance along the straight line from the higher charge's minimum (x = 0) to the lower's (x = 1). A charge's relaxation energy is its energy at the other's structure above its own minimum. Its phonon energy is from the cell's curvature along Q about that minimum, and its Huang–Rhys factor counts the phonons in its relaxation. A barrier on the curves is the least classical energy at which the two states meet, with the carrier at its band's edge. Tunnelling or a crossing off the line can make a real activation energy far lower, and a repulsive centre's field adds to it. Marcus's is (released − λ)²/4λ, for the mean relaxation energy λ, where the two are within twofold. A capture is inverted if it releases more than the final charge's relaxation energy. Light's energies are vertical ones, between the level and that band's edge. They're given where they lie in the gap and both charges keep the carrier on the defect, and don't show that it glows. A width is at half height, for a Gaussian. It takes one vibration along the line for all those in the cell, and so is narrower than they would give wherever soft and stiff ones both take part. A cross-section is for direct capture by many phonons alone, into one final structure, and is the coefficient over √(3kT/m), with the density-of-states mass. It leaves out capture through excited or hydrogen-like states, other vibrations, Auger capture and light, so a real one can be far larger. The carrier is taken to be in its band, though many oxides trap holes by themselves. A host's atom between the sites, with an empty site beside it, has sometimes just swung aside by about 1 Å, with its bonds whole. A small v is a vacancy.", "notes_with_values_in_HSE06_unless_they_name_another_method": ["Some of these results are doubtful; see the notes after them."], "band_gap_eV": {"HSE06": 7.82, "DD-r²SCAN": 10.58, "HISS": 8.97, "r²SCAN": 6.61}, "level_above_valence_band_eV": {"HSE06": 6.16, "DD-r²SCAN": 8.08, "HISS": 7.01, "r²SCAN": 5.22}, "distance_between_the_minima_u½Å": {"HSE06": 4.31, "DD-r²SCAN": 4.18, "HISS": 4.24, "r²SCAN": 4.35}, "longest_move_of_an_atom_Å": {"HSE06": 0.36, "DD-r²SCAN": 0.35, "HISS": 0.36, "r²SCAN": 0.37}, "part_of_each_relaxation_energy_from_ions_beyond_the_cell_eV": 0.33, "states": [{"charge": 0, "net_spin_μB": 1, "structure_in_HSE06": "One Na lies between the sites, with 6 O at 2.09 to 2.78 Å. One C lies between the sites, with 3 O at 1.32 to 1.38 Å. A 4-fold site of Si is empty, 1.97 Å from the Na and 1.10 Å from the C. Those two atoms are 2.92 Å apart.", "relaxation_energy_eV": {"HSE06": 2.16, "DD-r²SCAN": 2.26, "HISS": 2.22, "r²SCAN": 2.16}, "phonon_energy_meV": {"HSE06": 28, "DD-r²SCAN": 29, "HISS": 28, "r²SCAN": 29}, "Huang_Rhys_factor": {"HSE06": 68.0, "DD-r²SCAN": 69.0, "HISS": 70.0, "r²SCAN": 67.0}}, {"charge": -1, "net_spin_μB": 0, "structure_in_HSE06": "One Na lies between the sites, with 5 O at 2.09 to 2.58 Å. One C lies between the sites, with 3 O at 1.39 to 1.51 Å. A 4-fold site of Si is empty, 1.67 Å from the Na and 1.39 Å from the C. Those two atoms are 2.86 Å apart.", "relaxation_energy_eV": {"HSE06": 2.05, "DD-r²SCAN": 2.24, "HISS": 2.2, "r²SCAN": 1.93}, "phonon_energy_meV": {"HSE06": 33, "DD-r²SCAN": 34, "HISS": 34, "r²SCAN": 33}, "Huang_Rhys_factor": {"HSE06": 55.0, "DD-r²SCAN": 58.0, "HISS": 58.0, "r²SCAN": 51.0}}], "electron_capture": {"reaction": "C_Si–Na_i(0) + e⁻ → C_Si–Na_i(-1)", "centre": "neutral", "energy_released_eV": {"HSE06": 1.66, "DD-r²SCAN": 2.5, "HISS": 1.96, "r²SCAN": 1.39}, "barrier_on_the_curves_eV": {"HSE06": 0.03, "DD-r²SCAN": 0.01, "HISS": 0.01, "r²SCAN": 0.06}, "Marcus's_barrier_eV": {"HSE06": 0.02, "DD-r²SCAN": 0.01, "HISS": 0.01, "r²SCAN": 0.05}, "emitted_light_eV": {"DD-r²SCAN": 0.27}, "absorbed_light_that_frees_the_carrier_eV": {"HSE06": 3.82, "DD-r²SCAN": 4.76, "HISS": 4.19, "r²SCAN": 3.55}, "direct_multiphonon_cross_section_at_300_K_cm²": {"HSE06": 3.8e-14, "DD-r²SCAN": 6.2e-14, "HISS": 6e-14, "r²SCAN": 1.4e-14}, "its_range_among_the_hybrids_in_decades": 0.2, "in_HSE06": {"coupling_eV_per_u½Å": 0.06, "coupling_taken_at": "C_Si–Na_i(-1)", "Sommerfeld_factor_at_300_K": 1.0, "coefficient_at_300_K_cm³_per_s": 6.4e-07, "cross_section_cm²": {"150 K": 5.3e-14, "450 K": 3.1e-14}, "its_activation_energy_near_300_K_eV": -0.01}}, "hole_capture": {"reaction": "C_Si–Na_i(-1) + h⁺ → C_Si–Na_i(0)", "centre": "attractive", "energy_released_eV": {"HSE06": 6.16, "DD-r²SCAN": 8.08, "HISS": 7.01, "r²SCAN": 5.22}, "barrier_rests_on_an_extended_curve_in": "HSE06, DD-r²SCAN, HISS and r²SCAN", "barrier_on_the_curves_eV": {"HSE06": "over 2.5", "DD-r²SCAN": "over 2.5", "HISS": "over 2.5"}, "Marcus's_barrier_eV": {"HSE06": 1.96, "DD-r²SCAN": "over 2.5", "HISS": "over 2.5", "r²SCAN": 1.24}, "emitted_light_eV": {"HSE06": 4.0, "DD-r²SCAN": 5.82, "HISS": 4.79, "r²SCAN": 3.06}, "its_width_at_0_K_eV": {"HSE06": 0.71, "DD-r²SCAN": 0.74, "HISS": 0.73, "r²SCAN": 0.69}, "absorbed_light_that_frees_the_carrier_eV": {"DD-r²SCAN": 10.31}, "doubts_on_the_cross_section": "An attractive centre often captures much faster through its hydrogen-like states.", "direct_multiphonon_cross_section_at_300_K_cm²": {"HSE06": "under 1e-24", "DD-r²SCAN": "under 1e-24", "HISS": "under 1e-24", "r²SCAN": "under 1e-24"}, "in_HSE06": {"coupling_eV_per_u½Å": 0.021, "coupling_taken_at": "C_Si–Na_i(0)", "Sommerfeld_factor_at_300_K": 63.0}}, "agreement_between_methods": {"the_level_lies": {"in the gap's upper half": "HSE06, DD-r²SCAN, HISS and r²SCAN"}, "the_lower_barrier_on_the_curves_is": {"the electron's": "HSE06, DD-r²SCAN, HISS and r²SCAN"}, "the_electron's_capture_is": {"not inverted": "HSE06, HISS and r²SCAN", "inverted": "DD-r²SCAN"}, "the_hole's_capture_is": {"inverted": "HSE06, DD-r²SCAN, HISS and r²SCAN"}, "range_of_λ_among_the_hybrids_as_percent_of_its_mean": 7}, "atoms_in_HSE06": {"orbital_that_takes_the_carrier": "By Löwdin's projections at x = 0.5 and one k-point, which can make like atoms differ, it has 64% on C1 (mostly p), 9% on O1 (mostly p), 7% on O2 (mostly p) and 6% on O3 (mostly p), and 0% on the half of the atoms that is furthest from the defect.", "bonds_and_near_distances_that_change_most_Å_from_0_to_-1": ["O2–Na1 2.782 → 2.357", "O6–Na1 2.635 → 2.935", "O5–Na1 2.367 → 2.575", "O2–C1 1.367 → 1.505", "O3–C1 1.382 → 1.508", "O3–Na1 2.284 → 2.188"], "columns": "atom | place at x = 0, in Å from the defect's middle | move to x = 1, in Å | moments at x = 0 and 1, in μB | Bader charges likewise", "nearest_atoms": ["Na1 | -1.45 0.17 0.69 | 0.34 -0.13 -0.01 | 0.01 0.00 | 0.89 0.88", "C1 | 1.11 -0.40 -0.57 | 0.19 -0.16 -0.15 | 0.56 0.00 | 1.80 1.07", "O1 | 1.61 0.64 -1.19 | -0.19 0.14 0.16 | 0.12 0.00 | -1.47 -1.50", "O2 | 1.26 -0.42 0.79 | -0.09 -0.10 -0.01 | 0.10 0.00 | -1.42 -1.42", "O3 | -0.17 -0.76 -0.95 | 0.03 -0.08 -0.12 | 0.10 0.00 | -1.43 -1.44", "O4 | -0.47 1.96 0.24 | -0.33 0.09 -0.01 | 0.00 0.00 | -1.62 -1.62", "O5 | -3.69 -0.50 1.03 | 0.09 0.05 0.03 | 0.00 0.00 | -1.68 -1.68", "O6 | -1.67 1.96 2.61 | 0.02 0.08 0.15 | 0.00 0.00 | -1.69 -1.69"]}, "curves_in_HSE06": {"columns": "x | Q in u½Å | the cell's energy in eV above its own minimum, of C_Si–Na_i(0) | of C_Si–Na_i(-1). Brackets mark a point that the curve leaves out, as one charge's electrons are changing their state there or before it, and a dash one that wasn't obtained.", "points": ["-1.19 | -5.14 | 2.598 | (5.545)", "-0.88 | -3.80 | 1.405 | (4.290)", "-0.59 | -2.53 | 0.609 | (3.306)", "-0.28 | -1.23 | 0.141 | 2.458", "0.00 | 0.00 | 0.000 | 1.713", "0.25 | 1.08 | 0.107 | 1.082", "0.50 | 2.15 | 0.435 | 0.529", "0.75 | 3.23 | 1.002 | 0.143", "1.00 | 4.31 | 1.827 | 0.000", "1.25 | 5.39 | 2.909 | 0.159", "1.49 | 6.41 | 4.071 | 0.606", "1.74 | 7.48 | (5.349) | 1.401", "2.00 | 8.61 | – | 2.602"]}, "host_crystal": {"primitive_cell_Å": ["4.9192 0.0000 0.0000", "-2.4596 4.2602 0.0000", "0.0000 0.0000 5.4160"], "supercell_matrix": [[-2, 1, 0], [-2, -3, 0], [2, 1, 2]], "nearest_image_Å": 13, "means_over_directions_in_r²SCAN": {"optical_permittivity": 2.4, "static_permittivity": 4.5, "mean_longitudinal_optical_phonon_meV": 124}, "masses_of_one_band_and_valley_in_HSE06": {"electron": {"density_of_states": 0.49, "harmonic_mean": 0.49}, "hole": {"density_of_states": 4.2, "harmonic_mean": 3.0}}}, "notes_on_the_results": {"notes_with_values_in_HSE06_unless_they_name_another_method": ["In C_Si–Na_i(0), C has left its site.", "This C_Si–Na_i(-1) lies 0.05 eV above the lowest that was found at that charge. The level between the two charges' lowest states is at 6.11 eV from the valence band's edge.", "In C_Si–Na_i(-1), C has left its site.", "When the lowest C_Si–Na_i(-1) was given a hole, it relaxed to a state 0.60 eV above the lowest C_Si–Na_i(0).", "A level that involves a strongly relaxed state can depend on the cell. "]}, "run_times": ["HSE06 relaxation and search for lower electronic states in our DFT code, 4 runs (145 atoms): 19 to 30 s each on one H100.", "HSE06 in our DFT code: both charges' relaxations, the points of both curves, and the searches for lower electronic states (145 atoms): 136 s on one H100.", "HSE06 relaxation of the perfect supercell, and band edges in the primitive cell, in our DFT code (144 atoms): 15 s on one H200.", "HSE06 electron–phonon couplings with the band edges in our DFT code (145 atoms): 131 s on one H100.", "DD-r²SCAN in our DFT code: both charges' relaxations, the points of both curves, and the searches for lower electronic states (145 atoms): 213 s on one H100.", "DD-r²SCAN relaxation of the perfect supercell, and band edges in the primitive cell, in our DFT code (144 atoms): 14 s on one H200.", "HISS in our DFT code: both charges' relaxations, the points of both curves, and the searches for lower electronic states (145 atoms): 254 s on one H100.", "HISS relaxation of the perfect supercell, and band edges in the primitive cell, in our DFT code (144 atoms): 24 s on one H200.", "r²SCAN in our DFT code: both charges' relaxations, the points of both curves, and the searches for lower electronic states (145 atoms): 559 s on 32 vCPUs (AMD EPYC 9755).", "r²SCAN relaxation of the perfect supercell, and band edges in the primitive cell, in our DFT code (144 atoms): 10 s on 32 vCPUs (AMD EPYC)."]}